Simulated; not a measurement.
{"formula": "Ca3Ag4Si4", "space_group": "Immm", "property": "Bader charges", "method": {"name": "r²SCAN, with Bader's analysis of the density", "program": "our DFT code", "known_error": "In our tests on over 100 crystals, our DFT code's and VASP's mean charges of an element differed by 0.01 e in the median, and by about 0.3 e at most, in perchlorates, where our DFT code's match a calculation with all the electrons."}, "notes": ["Sites are numbered by element in the order of the structure's list, and are given only where an element's atoms differ by 0.05 e or more.", "A Bader charge is not an oxidation state: in a salt it's usually smaller, and in an alloy it also counts how the atoms share the space.", "Our own script averages the atoms' charges, and gives any maximum of the density on a bond between two like atoms of a non-metal or metalloid to those atoms.", "Electrons between the atoms, as in an electride, count as an atom's unless the density has a maximum there."], "values": {"mean_charges_e": {"Ca": 1.43, "Ag": -0.59, "Si": -0.48}, "charges_of_unlike_sites_e": {"Ag1": -0.39, "Ag2": -0.79, "Si1": -0.61, "Si2": -0.35}, "mean_basin_volumes_Å3": {"Ca": 14.3, "Ag": 23.5, "Si": 23.2}}, "structure": {"cell": {"a": 4.177, "b": 4.283, "c": 25.657}, "sites": [["Ca", "2a", 0, 0, 0], ["Ca", "4j", 0.5, 0, 0.3519], ["Ag", "4i", 0, 0, 0.2514], ["Ag", "4j", 0.5, 0, 0.0949], ["Si", "4i", 0, 0, 0.4552], ["Si", "4j", 0.5, 0, 0.1914]], "relaxed_in": "r²SCAN", "starting_structure": "a calculated one from the Alexandria database"}, "ground_state": {"method": "r²SCAN", "program": "our DFT code", "energy_above_hull_meV_per_atom": 79, "magnetic_order": "none"}, "run_times": {"this_property": ["Our DFT code, r²SCAN single point with Bader charges (11 atoms, 400 k-points): 37 s on 4 vCPUs (AMD EPYC)."]}}